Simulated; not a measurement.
{"formula": "RbC2N7O6", "space_group": "P-1", "property": "Seebeck coefficient against doping and temperature", "of": {"carriers": "electrons"}, "method": {"name": "Boltzmann equation at a constant relaxation time, on r²SCAN's bands with spin–orbit coupling", "program": "The DFT code and BoltzTraP2 26.3.1", "known_error": "In our only tests with gaps over 1 eV in r²SCAN, on three oxides and TiCoSb, whose gaps reach 2.2 eV, it fell short of all 14 measured coefficients, typically by a third. Our checks add no k-points between the lines that a note describes, so a value can occasionally be off by several times what they show, above all where many bands cross near an edge, as in a supercell."}, "notes": ["Each mass is that of one parabolic band with as many electrons and the same conductivity or Seebeck coefficient.", "While one sign of carrier conducts, the coefficient depends on how the relaxation time changes with energy, and not on its length. The second set of values has scattering in proportion to the density of states, which in doped crystals missed measurements by more, nearly always falling short, and sometimes had the wrong sign.", "Doping only moves the Fermi level in the static crystal's bands, which is crude at 10²¹ per cm³. Phonon drag and polarons are left out, and whether the crystal can be so doped or so heated isn't calculated.", "The remaining notes are on the crystal's structure and ground state.", "The gap in r²SCAN is typically 20 to 30% too narrow, by our tests."], "caution": "Some of these results are doubtful; see the notes after them.", "values": {"net_doping_per_cm3": [1e+18, 1e+19, 1e+20, 1e+21], "seebeck_coefficient_microvolt_per_K": {"300 K": [-721, -523, -324, -119], "600 K": [-775, -577, -378, -181], "900 K": [-811, -612, -414, -217]}, "seebeck_coefficient_with_scattering_by_density_of_states_microvolt_per_K": {"300 K": [-714, -515, -316, -113], "600 K": [-767, -568, -370, -172], "900 K": [-801, -602, -404, -206]}, "seebeck_coefficient_by_axis_microvolt_per_K": {"best conducting": {"300 K": [-718, -520, -320, -109], "600 K": [-752, -554, -355, -168], "900 K": [-826, -627, -429, -234]}, "second": {"300 K": [-726, -528, -329, -132], "600 K": [-798, -600, -402, -190], "900 K": [-788, -589, -390, -187]}, "third": {"300 K": [-730, -532, -338, -175], "600 K": [-885, -686, -489, -300], "900 K": [-904, -706, -507, -307]}}, "conductivity_over_relaxation_time_1e18_per_ohm_m_s": {"300 K": [0.0017, 0.017, 0.17, 1.4], "600 K": [0.0011, 0.011, 0.11, 0.94], "900 K": [0.00079, 0.0079, 0.078, 0.72]}, "conductivity_over_relaxation_time_by_axis_1e18_per_ohm_m_s": {"best conducting": {"300 K": [0.0031, 0.031, 0.3, 2.6], "600 K": [0.0017, 0.017, 0.17, 1.5], "900 K": [0.0012, 0.012, 0.12, 1.2]}, "second": {"300 K": [0.002, 0.02, 0.2, 1.6], "600 K": [0.0015, 0.015, 0.14, 1.3], "900 K": [0.0011, 0.011, 0.11, 0.92]}, "third": {"300 K": [5.5e-05, 0.00055, 0.0053, 0.044], "600 K": [6e-05, 0.0006, 0.006, 0.063], "900 K": [7.2e-05, 0.00072, 0.0072, 0.075]}}, "fermi_level_above_the_conduction_band_bottom_eV": {"300 K": [-0.17, -0.11, -0.05, 0.02], "600 K": [-0.39, -0.27, -0.15, -0.02], "900 K": [-0.62, -0.44, -0.26, -0.08]}, "conductivity_mass_in_electron_masses": {"300 K": [16, 16, 17, 20], "600 K": [26, 26, 26, 30], "900 K": [36, 36, 36, 39]}, "seebeck_mass_in_electron_masses": {"300 K": [5.8, 5.8, 5.7, 4.5], "600 K": [4.4, 4.4, 4.4, 4.1], "900 K": [3.9, 3.9, 3.9, 3.7]}, "highest_power_factor_over_relaxation_time_1e10_W_per_m_K2_s": {"300 K": 2.6, "600 K": 3.1, "900 K": 3.4}, "doping_at_that_power_factor_per_cm3": {"300 K": 4e+20, "600 K": 9e+20, "900 K": 1e+21}, "seebeck_coefficient_at_that_power_factor_microvolt_per_K": {"300 K": -199, "600 K": -191, "900 K": -217}, "gap_of_these_bands_eV": 2.61}, "structure": {"cell": {"a": 5.901, "b": 7.608, "c": 9.955, "alpha": 84.98, "beta": 78.24, "gamma": 88.39}, "sites": [["Rb", "2i", 0.2426, 0.2029, 0.3354], ["C", "2i", 0.3396, 0.2809, 0.777], ["C", "2i", 0.4822, 0.7035, 0.3492], ["N", "2i", 0.1633, 0.1384, 0.7654], ["N", "2i", 0.2077, 0.4527, 0.8146], ["N", "2i", 0.2155, 0.6206, 0.5138], ["N", "2i", 0.2684, 0.7845, 0.5288], ["N", "2i", 0.3468, 0.5657, 0.4001], ["N", "2i", 0.4369, 0.2158, 0.9087], ["N", "2i", 0.437, 0.8411, 0.4254], ["O", "2i", 0.0009, 0.5471, 0.1684], ["O", "2i", 0.0633, 0.1671, 0.671], ["O", "2i", 0.1421, 0.0122, 0.8497], ["O", "2i", 0.3265, 0.2592, 0.0173], ["O", "2i", 0.3307, 0.5728, 0.8265], ["O", "2i", 0.3898, 0.8742, 0.1108]], "relaxed_in": "r²SCAN", "starting_structure": "a measured one from the Crystallography Open Database"}, "ground_state": {"method": "r²SCAN", "program": "dft", "energy_above_hull_meV_per_atom": 732, "magnetic_order": "none"}, "notes_on_the_results": {"notes": ["The electrons are so heavy that they may hop rather than move in bands, which the calculation assumes.", "The bands have a gap of 2.61 eV, against a gap of 2.61 eV without spin–orbit coupling.", "Within 0.3 eV of their bottom, the conduction bands have minima at Γ (one valley), at the zone-boundary point k = (0, 0.5, 0) (one valley, 0.12 eV higher), at the zone-boundary point k = (0.5, 0.5, 0) (one valley, 0.19 eV higher) and at the zone-boundary point k = (0.5, 0.5, 0.5) (one valley, 0.26 eV higher). Here k is in the reciprocal axes of the conventional cell. Valleys with a barrier of under 15 meV between them count as one. Where two bands cross, the interpolation can make the crossing look like a valley.", "The sums count the calculated bands' states within 1.2 eV of the band edges, with BoltzTraP2's limit on the Fermi function's argument (fd._FD_XMAX) set to 60. For the second set, our script finds the mean squared velocity at each energy in bins of 0.005 meV, on up to eight randomly shifted k-meshes.", "BoltzTraP2 interpolated the bands from 182 k-points that symmetry leaves distinct, and misses further points near the edges by about 1 meV. The crystal's lattice planes lie up to 9.7 Å apart, so each k-point near a band edge was put on a line of 12 across the zone, at right angles to those planes. As a check, the sums were repeated with lines of half as many, and with a Fourier series that is smoother from one line to the next, each time with other random shifts. That changes the given tables of Seebeck coefficients and conductivities by 4% or less, with a coefficient's size taken as at least 86 μV/K and at most 500.", "The values without an axis are for grains of all orientations side by side. In so low a symmetry the axes are the conductivity's principal ones, which are found anew at each doping and temperature. It can conduct under 5% as well along the third as it does at best, so the coefficient there is of little use.", "The highest power factor is sought among the dopings of 10¹⁷ to 10²¹ per cm³ that give the coefficient the carriers' own sign, and leave the Fermi level within 0.5 eV of the gap. At 900 K it is still rising at one of those limits."]}, "run_times": {"this_property": ["r²SCAN+SOC single point with band energies, 2 runs (32 atoms, 24 k-points): 70 s (bands at 46 k-points) and 87 s (bands at 40 k-points) on 16 vCPUs (Intel Xeon).", "r²SCAN+SOC single point with band energies (32 atoms, 24 k-points, bands at 142 k-points): 3.2 min on 16 vCPUs (Intel Xeon).", "BoltzTraP2, band interpolation and Boltzmann transport, 3 runs (32 atoms, 16 bands): from 10 s (92 irreducible k-points) to 11 s (182 irreducible k-points) on 4 vCPUs (AMD EPYC), summing to 32 s.", "BoltzTraP2, band interpolation and search for valleys (32 atoms, 16 bands, 46 irreducible k-points): 2 s on 4 vCPUs (AMD EPYC).", "Together these used 95 vCPU-minutes."]}}